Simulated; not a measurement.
{"formula": "In0.233La0.767Te", "space_group": "Fm-3m", "property": "random alloy", "of": {"alloy": "In1-xLaxTe", "x": 0.767}, "method": {"name": "r²SCAN+rVV10 on a special quasirandom cell of 60 atoms, at 0 K and without the entropy of mixing", "program": "The DFT code, and icet 4.0 for the arrangement", "known_error": "We have no test on such alloys, and in our tests on eight alloys of two metals, the mixing energy missed the measured or fitted one by 17 meV per atom on average, and by 48 in Cu–Au."}, "notes": ["Neither end member was found to have moments, and the cell was calculated without spin.", "The distances are means over each shared site's 6 nearest atoms.", "The formation energy is relative to fcc In, double hcp La and trigonal Te."], "caution": "Some of these results are doubtful; see the notes after them.", "structure": {"cell": {"a": 6.506}, "sites": [[{"In": 0.233, "La": 0.767}, "4a", 0, 0, 0], ["Te", "4b", 0.5, 0.5, 0.5]], "relaxed_in": "r²SCAN+rVV10", "starting_structure": "one between the relaxed InTe and LaTe, both begun in the structure of InTe, which is a measured one from the Crystallography Open Database"}, "values": {"mixing_energy_meV_per_atom": -40.5, "interaction_parameter_eV_per_shared_site": -0.453, "formation_energy_eV_per_atom": -1.544, "density_g_per_cm3": 6.29, "volume_Å3_per_atom": 34.42, "volume_above_vegards_law_percent": 5.1, "mean_nearest_neighbour_distances_Å": {"In–Te": 3.28, "La–Te": 3.25}}, "ground_state": {"method": "r²SCAN+rVV10", "program": "dft", "energy_above_hull_meV_per_atom": 139}, "notes_on_the_results": {"notes": ["By a learned potential, LaTe would distort in this structure and gain 3 meV per atom. Its energy and volume leave that out, while the alloy's cell was free to distort, so the mixing energy may be too low, and the departure from Vegard's law may be the distortion's.", "Among measured and predicted phases the hull is of La2Te3 (Pnma), LaIn3 (P6_3/mmc) and LaTe (Fm-3m), and lies 180 meV per atom below the end members in this structure, from which the mixing energy is taken.", "The mixing energy takes the end members on their usual meshes, and would be −40.2 meV per atom with them on the cell's own k-points. In our tests on small cells of metals, the k-points left errors of up to 4 meV per atom in the mixing energy.", "The structure is the supercell's average, in InTe's symmetry, and the atoms lie up to 0.20 Å from its sites. A learned potential took the relaxation's first steps, and DFT finished it."]}, "run_times": {"this_property": ["r²SCAN+rVV10 single point, 3 runs (2 atoms): from 7 s (1,024 k-points, light settings) to 9 s (5×5×5 k-mesh, spin-polarised) on 4 vCPUs (Intel Xeon), summing to 24 s.", "r²SCAN+rVV10 relaxation, 3 runs (2 atoms): from 10 s (12×12×12 k-mesh, spin-polarised, 5 steps) to 20 s (15×15×15 k-mesh, 4 steps) on 4 vCPUs, summing to 43 s.", "r²SCAN+rVV10 single point with band energies (2 atoms, 9×9×9 k-mesh, bands at 132 k-points): 8 s on 4 vCPUs (Intel Xeon).", "r²SCAN+rVV10 single point with density of states (2 atoms, 13×13×13 k-mesh): 8 s on 4 vCPUs (Intel Xeon).", "r²SCAN+rVV10+SOC single point with density of states (2 atoms, 13×13×13 k-mesh): 17 s on 4 vCPUs (Intel Xeon).", "The learned potential PET-MAD, first guess at the structure, which DFT may not use (2 atoms): 10 s on 4 vCPUs (AMD EPYC).", "r²SCAN+rVV10 single point, 10 runs: from 5 s (2 atoms, 9×9×9 k-mesh, light settings) to 31 s (2 atoms, 1,800 k-points) on 4 vCPUs (Intel Xeon), summing to 1.8 min.", "r²SCAN+rVV10 single point, 2 runs: 16 s (2 atoms, 1,800 k-points) and 5.9 min (60 atoms, 60 k-points) on 16 vCPUs (Intel Xeon).", "r²SCAN+rVV10 relaxation, 6 runs (2 atoms): from 9 s (8×8×8 k-mesh, 2 steps) to 24 s (7×7×7 k-mesh, spin-polarised, 7 steps) on 4 vCPUs (Intel Xeon), summing to 96 s.", "r²SCAN+rVV10 relaxation (60 atoms, 3×3×3 k-mesh, 5 steps): 7.0 min on 16 vCPUs (Intel Xeon).", "r²SCAN+rVV10 single point with band energies (2 atoms, 9×9×9 k-mesh, bands at 132 k-points): 11 s on 4 vCPUs (Intel Xeon).", "The learned potential PET-MAD, relaxations of the shaken end members, with the choice of their supercell (60 atoms): 57 s on 4 vCPUs (AMD EPYC).", "icet and the learned potential PET-MAD, search for a special quasirandom structure, and its relaxation to start DFT from (60 atoms): 39 s on 4 vCPUs (AMD EPYC).", "Together these used 4.0 vCPU-hours.", "Of these, the runs added for a random alloy's supercell (methods run: r²SCAN+rVV10, a learned potential) used 4.0 vCPU-hours.", "A calculation may also rest on runs that weren't added for it.", "Its runs, timed or not, include those on its pure end members."]}}